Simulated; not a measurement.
{"formula": "Rb3K3HgF8", "space_group": "R-3m", "property": "refractive index and optical absorption", "method": {"name": "r²SCAN by independent particles, moved to HSE06's gap, without excitons, local fields, phonons or spin–orbit coupling", "program": "dft", "known_error": "In our tests on 54 crystals with direct gaps over 1.2 eV, it missed the refractive index measured below the gap by 3% on average, while Abbe numbers were about a quarter too high, and absorption near the edge was often only half the measured."}, "notes": ["If p, d or f levels of Hg form a band edge, spin–orbit coupling mixes them, which can brighten a weak or forbidden transition, though not one that parity forbids.", "The onsets rest on HSE06's gap, which is too narrow in such halides, and leave out excitons, which lower a real edge and so take back part of that error. In our tests on five, that gap lay from 1.5 eV under the measured edge of absorption to 0.3 above it.", "The remaining notes are on the crystal's structure and ground state.", "The gap of a halide in r²SCAN is typically 25 to 35% too narrow, by our tests."], "caution": "Some of these results are doubtful; see the notes after them.", "values": {"refractive_index_at_long_wavelengths": 1.43, "electronic_permittivity": 2.06, "refractive_index_at_589_nm": 1.44, "birefringence_at_long_wavelengths": 0.001, "birefringence_at_589_nm": 0.001, "abbe_number": 65, "onset_of_direct_absorption_at_1_per_μm_eV": 6.36, "onset_above_band_gap_eV": 1.17, "onset_of_direct_absorption_at_10_per_μm_eV": 6.65, "direct_absorption_at_589_nm_per_μm": 0, "efficiency_of_an_ideal_solar_cell_0.5_μm_thick_by_direct_absorption_percent": 0.0}, "structure": {"cell": {"a": 7.605, "c": 19.161}, "sites": [["Rb", "9d", 0.5, 0, 0.5], ["K", "9e", 0.5, 0, 0], ["Hg", "3a", 0, 0, 0], ["F", "6c", 0, 0, 0.2552], ["F", "18h", 0.1465, 0.8535, 0.0684]], "relaxed_in": "r²SCAN", "starting_structure": "a calculated one from the Alexandria database"}, "ground_state": {"method": "r²SCAN", "program": "dft", "energy_above_hull_meV_per_atom": 14, "magnetic_order": "none"}, "notes_on_the_results": {"notes": ["Every transition is moved up by 1.31 eV, which makes the least direct gap 5.21 eV, as in HSE06. The band gap in HSE06 is 5.19 eV, and without phonons nothing is absorbed between the two.", "The transition across r²SCAN's least direct gap, at Γ, is forbidden or nearly so: its Kane energy 2|p|²/m is under 0.01 eV. The first transition at that point whose mean Kane energy is 1 eV or more lies 1.15 eV higher.", "Direct absorption that is under 1 per μm, but can still matter in a thick piece, begins at the least direct gap of 5.21 eV.", "The polarisations' onsets lie close together: their spread, from where one reaches 1 per μm to where all do, is 0.02 eV.", "Up to 12 eV, the mean ε₂, smoothed by 0.1 eV, has peaks of 1.2 at 7.2 eV, 1.6 at 7.8 eV, 0.38 at 9.3 eV and 1.1 at 11.6 eV.", "Spin–orbit coupling, which is left out, narrows the least direct gap by 0.10 eV, and may move the onsets by as much."]}, "run_times": {"this_property": ["HSE06 single point with band energies (15 atoms, 16 k-points, bands at 2 k-points): 14 s on 16 vCPUs (Intel Xeon).", "r²SCAN single point with independent-particle optics (15 atoms, 4×4×4 k-mesh, 126 bands, k·p interpolation between the k-points): 66 s on 4 vCPUs (Intel Xeon).", "r²SCAN single point with independent-particle optics (15 atoms, 4×4×4 k-mesh, 1 k-point for the optics, 32 empty bands): 26 s on 4 vCPUs (Intel Xeon).", "Together these used 9.9 vCPU-minutes."]}}